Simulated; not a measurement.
{"formula": "Ba3Y2ReO9", "space_group": "P-3m1", "property": "band gap", "method": {"name": "HSE06, without phonons or spin–orbit coupling", "program": "dft", "known_error": "In our one test on a magnet of a 4d or 5d metal HSE06's gap was about 2 eV wider than the measured one, and in 44 magnetic insulators of 3d metals it missed by 0.7 eV on average."}, "notes": ["The least direct gap is taken within one spin.", "HSE06 with spin–orbit coupling isn't set up here for magnets.", "Spin–orbit coupling, which is left out, may change this gap.", "An atomic sphere holds only a third to three quarters of a 4d or 5d ion's spin.", "The remaining notes are on the crystal's structure and ground state.", "Without a U, r²SCAN can turn an insulating oxide or halide with moments into a metal.", "The magnetic orders were compared without spin–orbit coupling, which is strong on Re, and can change which is lowest.", "r²SCAN can give a metal moments that are too large, or that the real one lacks, and can choose the wrong order."], "caution": "Some of these results are doubtful; see the notes after them.", "values": {"band_gap_eV": 1.17, "gap_type": "indirect", "valence_top_at": "H", "conduction_bottom_at": "Γ", "least_direct_gap_eV": 1.39, "least_direct_gap_at": "M", "band_gap_with_spin_orbit_eV": null, "sizes_of_the_largest_moments_within_atomic_spheres_μB": {"Re": 0.44}}, "structure": {"cell": {"a": 6.036, "c": 7.334}, "sites": [["Ba", "1a", 0, 0, 0], ["Ba", "2d", "1/3", "2/3", 0.3153], ["Y", "2d", "1/3", "2/3", 0.8276], ["Re", "1b", 0, 0, 0.5], ["O", "3e", 0.5, 0, 0], ["O", "6i", 0.1519, 0.8481, 0.6474]], "relaxed_in": "r²SCAN", "starting_structure": "a guess, made by putting other elements into another crystal's structure, and relaxing or resizing it with learned potentials"}, "ground_state": {"method": "r²SCAN", "program": "dft", "energy_above_hull_meV_per_atom": 6, "band_gap_eV": 0.0, "band_gap_with_spin_orbit_eV": 0.0, "magnetic_order": "ferromagnetic", "kind_of_order_is_decided_in_this_method": false}, "notes_on_the_results": {"notes": ["Both edges belong to the majority spin.", "HSE06 can hold up moments and open a false gap in a compound of a 4d or 5d metal that is really a metal, as many ruthenates and molybdates are.", "The structure was relaxed as a metal's, since r²SCAN leaves it no gap.", "The remaining notes are on the crystal's structure and ground state.", "The magnetic order is undecided, since the lowest states are too close to rank with confidence.", "The Re ions lie on a symmetry axis and, by a rough count from the net moment, may have their d level partly filled. Uniform strains that split it led to no clearly lower state, but no run started from a Jahn–Teller distortion that alternates from ion to ion. So r²SCAN could have missed a gap that needs such a distortion, or an order of the orbitals or charges.", "Spin–orbit coupling takes the ground state's density of states at the Fermi level from 0.14 to 0.17 per eV per atom."]}, "run_times": {"this_property": ["HSE06 single point with band energies, 2 runs (15 atoms, 100 k-points, spin-polarised): 77 s (bands at 9 k-points) and 83 s (bands at 7 k-points) on 16 vCPUs (AMD EPYC)."]}}